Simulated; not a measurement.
{"formula": "Cu3TaTe2Se2", "space_group": "Cmm2", "property": "lattice thermal conductivity", "of": {"temperature_K": 300}, "method": {"name": "the phonons' Boltzmann equation with three-phonon, four-phonon and isotope scattering, and wave-like tunnelling between branches, on forces from r²SCAN+rVV10", "program": "The DFT code, phono3py 4.13 and FourPhonon 1.3, with our own scripts for the force constants", "known_error": "In our test of r²SCAN near 300 K on 44 crystals that are bonded in three dimensions, it lay typically 13% above single crystals' measured values and 50% above polycrystals', and one in ten was off by a factor of 2."}, "notes": ["Te and Se are ordered here on sites with like surroundings, over which a real sample may mix them at random. The conductivity is the ordered model's. Scattering by disorder is left out, so the disordered alloy's may be several times lower, above all where it mixes unlike masses.", "The conductivity is a mean over directions, for the perfect lattice as it is at 0 K, whether or not that survives to this temperature.", "The force constants were fitted to the forces in 178 randomly displaced supercells, with Born charges found by perturbation theory with r²SCAN.", "The strongest bonds set the cubic forces' share, which says little of a loosely held atom.", "The carriers' medians are weighted by the heat that each mode carries, and that of the free path needn't be the product of the other two. These medians follow whichever modes still carry the heat, so more scattering can raise them.", "Branches are counted from the lowest at each wavevector.", "The phonons' mesh has 1,386 wavevectors, and a listed mode's share of the heat is that of all its equivalent wavevectors together. The modes nearest Γ also stand for the longer waves that the mesh misses, so their shares, and those of the lowest frequencies, depend on the mesh.", "Tunnelling between branches is in the conductivity, and is left out of the shares of the heat and of the medians.", "The grains' walls are taken to scatter every phonon. The values by axis within one grain include tunnelling.", "An element's sites are numbered in the order in which the structure lists them.", "Wavevectors q are in the reciprocal axes of the conventional cell.", "The values leave out spin–orbit coupling.", "The remaining notes are on the crystal's structure and ground state.", "r²SCAN+rVV10 puts Cu's and Ag's filled d levels too high, so such a compound's gap is typically 0.6 to 1.1 eV too narrow, and can close."], "structure": {"cell": {"a": 8.081, "b": 8.254, "c": 5.738}, "sites": [["Cu", "2a", 0, 0, 0], ["Cu", "4c", 0.25, 0.25, 0.4886], ["Ta", "2a", 0, 0, 0.495], ["Te", "4d", 0.2685, 0, 0.7599], ["Se", "4e", 0, 0.2414, 0.2489]], "relaxed_in": "r²SCAN+rVV10", "starting_structure": "a calculated one from the Materials Project"}, "values": {"conductivity_W_per_m_K": 4.8, "conductivity_by_axis_W_per_m_K": {"a": 5.0, "b": 4.8, "c": 4.7}, "isotopically_pure_conductivity_W_per_m_K": 4.9, "conductivity_in_100_nm_grains_W_per_m_K": 2.5, "conductivity_by_axis_within_one_100_nm_grain_W_per_m_K": {"a": 2.7, "b": 2.4, "c": 2.3}, "frequency_below_which_heat_is_carried_in_100_nm_grains_cm-1": {"50%": 40, "90%": 70}, "percent_of_heat_by_the_lowest_three_branches_in_100_nm_grains": 84, "lattice_thermal_diffusivity_mm2_per_s": 2.9, "isochoric_heat_capacity_MJ_per_m3_K": 1.65, "heat_carriers": {"median_free_path_nm": 87, "median_speed_km_per_s": 1.8, "median_lifetime_ps": 49, "percent_of_heat_capacity_that_carries_half_the_heat": 0.89}, "frequency_below_which_heat_is_carried_cm-1": {"50%": 33, "90%": 58}, "percent_of_heat_by_frequency_cm-1": {"0 to 20": 25, "20 to 30": 20, "30 to 40": 23, "40 to 50": 15, "50 to 60": 8, "60 to 70": 4, "70 to 80": 1, "over 80": 4}, "percent_of_heat_by_branch": {"1": 28, "2": 30, "3": 33, "4": 3, "5": 1, "6": 1, "7 to 24": 4}, "modes_that_carry_the_most_heat": [{"branch": 3, "at": "q = (0, 1/7, 0)", "equivalent_wavevectors": 2, "frequency_cm-1": 18, "speed_km_per_s": 3.0, "lifetime_ps": 210, "percent_of_heat": 2.7}, {"branch": 3, "at": "q = (0, 0, 1/11)", "equivalent_wavevectors": 2, "frequency_cm-1": 17, "speed_km_per_s": 3.2, "lifetime_ps": 180, "percent_of_heat": 2.4}, {"branch": 3, "at": "q = (1/9, 0, 0)", "equivalent_wavevectors": 2, "frequency_cm-1": 16, "speed_km_per_s": 3.5, "lifetime_ps": 160, "percent_of_heat": 2.0}, {"branch": 3, "at": "q = (1/9, 1/7, 1/11)", "equivalent_wavevectors": 8, "frequency_cm-1": 29, "speed_km_per_s": 2.9, "lifetime_ps": 55, "percent_of_heat": 1.8}, {"branch": 3, "at": "q = (1/9, 0, 1/11)", "equivalent_wavevectors": 4, "frequency_cm-1": 23, "speed_km_per_s": 3.1, "lifetime_ps": 90, "percent_of_heat": 1.8}, {"branch": 3, "at": "q = (1/9, 1/7, 0)", "equivalent_wavevectors": 4, "frequency_cm-1": 24, "speed_km_per_s": 3.2, "lifetime_ps": 69, "percent_of_heat": 1.5}, {"branch": 1, "at": "q = (1/9, 1/7, 1/11)", "equivalent_wavevectors": 8, "frequency_cm-1": 17, "speed_km_per_s": 1.8, "lifetime_ps": 120, "percent_of_heat": 1.5}, {"branch": 2, "at": "q = (1/9, 1/7, 1/11)", "equivalent_wavevectors": 8, "frequency_cm-1": 18, "speed_km_per_s": 1.9, "lifetime_ps": 100, "percent_of_heat": 1.5}], "heat_capacity_weighted_anharmonic_linewidth_percent_of_frequency": 1.4, "cubic_forces_at_classical_thermal_displacements_percent_of_harmonic": 19, "four_phonon_percent_of_heat_carrying_phonons_scattering": 7, "tunnelling_percent_of_conductivity": 1}, "ground_state": {"method": "r²SCAN+rVV10", "program": "dft", "energy_above_hull_meV_per_atom": 2, "magnetic_order": "none"}, "notes_on_the_results": {"notes": ["The conductivity would be 8% higher without four-phonon scattering, and 1% lower in the relaxation-time approximation.", "Our own correction for the longest sound waves, which phono3py's mesh samples poorly, gives 11% of the conductivity.", "By the fitted force constants, the lowest optical mode at Γ is 65 cm⁻¹, with 52% of its kinetic energy on Te and 39% on Cu (22% on Cu2 and 17% on Cu1); and the lowest mode of the waves that double the cell, at q = (1/2, 1/2, 0), is 36 cm⁻¹, moving the atoms mostly along c, with 33% of its kinetic energy on Te, 25% on Cu (17% on Cu2), 23% on Ta and 19% on Se. Under 40 cm⁻¹ the fit can be off by tens of cm⁻¹, and can hide a weak instability. A mode can be low because its atoms are heavy, so these shares needn't show which atom is held most loosely.", "A separate calculation of its harmonic spectrum, by frozen waves, found no imaginary mode at its own wavevectors."]}, "run_times": {"this_property": ["Drawing of randomly displaced supercells: 1 s on 4 vCPUs (AMD EPYC).", "r²SCAN+rVV10 single point, 122 runs: from 8 s (32 atoms, 9 k-points) to 35 s (40 atoms, 2×2×2 k-mesh) on 16 vCPUs, summing to 29 min.", "r²SCAN+rVV10 single point, 60 runs: from 16 s (24 atoms, 2×2×2 k-mesh) to 33 s (24 atoms, 12 k-points) on 4 vCPUs (AMD EPYC), summing to 25 min.", "r²SCAN DFPT permittivity and Born charges with their ground state (8 atoms, 96 k-points, further k-points of its own for the field's response): 26 s on 16 vCPUs (AMD EPYC).", "phono3py and FourPhonon, phonon Boltzmann transport with three-phonon scattering and randomly sampled four-phonon processes, after a fit of force constants to given forces (8 atoms, 1,386 three-phonon q-points): 3.7 min on 16 vCPUs (AMD EPYC).", "Together these used 10 vCPU-hours."]}}